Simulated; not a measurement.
{"formula": "Rb3In(IO3)6", "space_group": "P-1", "property": "spin–orbit splittings at the band edges", "method": {"name": "r²SCAN with spin–orbit coupling", "program": "dft", "known_error": "In our tests on 11 semiconductors with no atom heavier than tellurium, r²SCAN's split-off energies were typically 5% under the measured ones (in Carrier and Wei, arXiv:cond-mat/0403409), while its gaps are usually too narrow, and its spin splittings have had only one test against measurement (Sakano et al., arXiv:1205.3005)."}, "notes": ["The bands, and so the gap, were made self-consistent with spin–orbit coupling, with no atom moved.", "The crystal has an inversion, which with time reversal keeps every level twofold, so no band's spins are split.", "Coordinates of k are in the reciprocal axes of the conventional cell.", "The remaining notes are on the crystal's structure and ground state.", "The gap in r²SCAN is typically 20 to 30% too narrow, by our tests."], "structure": {"cell": {"a": 7.091, "b": 7.096, "c": 10.756, "alpha": 88.06, "beta": 71.72, "gamma": 72.76}, "sites": [["Rb", "1a", 0, 0, 0], ["Rb", "2i", 0.1657, 0.0216, 0.6031], ["In", "1e", 0.5, 0.5, 0], ["I", "2i", 0.032, 0.5247, 0.8105], ["I", "2i", 0.4102, 0.4499, 0.3633], ["I", "2i", 0.4413, 0.9627, 0.1901], ["O", "2i", 0.0408, 0.5515, 0.3214], ["O", "2i", 0.0758, 0.2093, 0.1847], ["O", "2i", 0.1686, 0.5401, 0.0504], ["O", "2i", 0.2923, 0.1505, 0.8134], ["O", "2i", 0.3048, 0.8471, 0.3265], ["O", "2i", 0.3389, 0.5668, 0.6151], ["O", "2i", 0.4062, 0.2007, 0.3987], ["O", "2i", 0.4283, 0.8163, 0.0548], ["O", "2i", 0.4732, 0.6026, 0.8157]], "relaxed_in": "r²SCAN", "starting_structure": "a calculated one from the Materials Project"}, "values": {"r²SCAN_gap_without_the_coupling_eV": 3.38, "r²SCAN_gap_with_the_coupling_eV": 3.34, "valence_top_at": "zone-boundary point k = (0, 0, 0.5)", "conduction_bottom_at": "near k = (0.58, 0.4, 0.31)", "valence_spin_splitting_meV": 0, "valence_spin_splitting_coefficient_α_eV_Å": 0, "conduction_spin_splitting_meV": 0, "conduction_spin_splitting_coefficient_α_eV_Å": 0}, "ground_state": {"method": "r²SCAN", "program": "dft", "energy_above_hull_meV_per_atom": 0, "magnetic_order": "none"}, "notes_on_the_results": {"notes": ["Without the coupling, neither edge is a threefold level that lies clear of the other bands, so no split-off energy is given."]}, "run_times": {"this_property": ["r²SCAN+SOC single point with band energies (28 atoms, 24 k-points, with a search for the band edges over many further k-points): 38 s on 16 vCPUs (AMD EPYC)."]}}